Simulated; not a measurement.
{"material": "amorphous Si₂₆Ge₂₄Te₂₆Se₂₄", "nominal_atomic_percent": {"Ge": 24.0, "Se": 24.0, "Si": 26.0, "Te": 26.0}, "how_its_cells_were_made": "A learned potential (a NEP) cooled 6 melts of about 100 atoms (starting temperature 1200 K) at 0.7 K/ps, under 0.3 GPa, and another, PET-MAD, annealed them. VASP, in r²SCAN+rVV10 without spin, then relaxed each glass's atoms and volume at 0 K. The melts were cooled under a load, which was chosen to bring six trial glasses near their measured densities. So fast a quench leaves more disorder than a real glass has, and the composition may really crystallise or unmix.", "cells": 6, "density": {"method": "The volume that VASP's r²SCAN+rVV10 gave after the learned potential's quench.", "known_error": "It was about 4% under the measured density in 32 chalcogenide glasses and films.", "g_per_cm3": 4.28}, "thermal_conductivity": {"method": "Calculated by the harmonic theory of Allen and Feldman, in r²SCAN+rVV10 without spin, by our plane-wave PAW DFT code. That relaxed each cell's atoms again at its volume, to 0.003 eV/Å, and found its force constants by perturbation theory, at 300 eV and Γ. They were interpolated to 4×4×4 wavevectors, with the long-ranged forces of the Born charges. Those forces are left out in cell 6, where the filled and empty levels at that k-point, which may be a defect's, lie within 0.5 eV, and the levels there are smeared by 0.05 eV. A mode's diffusivity sums its couplings to the others by the heat flux, and we gave that sum's delta function a Gaussian's standard deviation of 0.44 to 0.46 meV, which is four spacings of the lower half of the modes. The modes have Bose–Einstein statistics, and the structure is frozen at every temperature. Anharmonicity, the long free paths of sound waves, any electrons' heat and a film's interfaces are left out.", "known_error": "It usually reads low, and it failed its check on changes. For about 35 chalcogenide glasses and films at room temperature, it gave a median of about 0.75 of the measured value, and 0.6 to 1.15 for eight in ten. Most bulk selenides read about 0.7, as did Ge₂Sb₂Te₅, the best-measured film, while one laboratory's films and two Te-rich glasses mostly read high. It followed the changes among bulk Ge–Ga–Se glasses, but among like tellurides it did worse than assuming none. Other temperatures are unchecked, and many such glasses soften or crystallise below 600 K.", "numerical_tests": "In tests on about ten chalcogenide cells, another k-point moved the value at 300 K by up to 4%, and the recommended 500 eV by about 1% at most. Leaving out the Born charges' forces lowered it by 2 to 6%. VASP's force constants, with our own sum, gave 7% more in one cell. Twice the atoms moved GeSe₂'s by −1 ± 3%.", "at_300_k_w_per_m_k": 0.153, "its_standard_error_over_the_cells": 0.002, "by_cell_at_300_k_w_per_m_k": {"1": 0.152, "2": 0.152, "3": 0.142, "4": 0.158, "5": 0.157, "6": 0.156}, "thermal_diffusivity_at_300_k_mm2_per_s": 0.12, "by_temperature_w_per_m_k": {"100 K": 0.136, "150 K": 0.145, "200 K": 0.149, "250 K": 0.152, "300 K": 0.153, "400 K": 0.154, "500 K": 0.155, "600 K": 0.155}}, "minimum_thermal_conductivity": {"method": "Cahill and Pohl's formula, for comparison, with the speeds of sound from Voigt's averages of VASP's r²SCAN+rVV10 elastic constants. For those a learned potential proposed how the ions follow a strain.", "known_error": "It reads high. For about 35 chalcogenides, the value at 300 K was a median 1.3 times the measured one, and 1.1 to 2.1 for eight in ten. Such cells' Young's moduli average about 14% under the measured ones, so the speeds are probably a little low.", "longitudinal_and_transverse_speeds_km_per_s": [2.8, 1.58], "at_300_k_w_per_m_k": 0.34, "at_high_temperature_w_per_m_k": 0.34}, "thermodynamics": {"method": "Our harmonic sums over the same r²SCAN+rVV10 modes of our DFT code, at constant volume.", "known_error": "They weren't checked against measurements. They leave out anharmonicity, expansion, the glass transition and the configurational entropy.", "heat_capacity_j_per_g_k": {"100 K": 0.202, "150 K": 0.247, "200 K": 0.272, "250 K": 0.288, "300 K": 0.298, "400 K": 0.308, "500 K": 0.314, "600 K": 0.317}, "vibrational_entropy_at_300_k_j_per_k_and_mole_of_atoms": 37.3, "zero_point_energy_mev_per_atom": 33.5}, "vibrations": {"method": "Our sums over the same harmonic r²SCAN+rVV10 modes and Allen–Feldman diffusivities of our DFT code, with the cells pooled. A participation ratio is 1 where all atoms share a mode's energy equally.", "known_error": "They weren't checked against measurements. In four cells of various glasses, VASP's wavenumbers agreed within about 5 cm⁻¹ (root mean square). So small a cell describes the lowest band poorly, and overstates a localised mode's participation ratio.", "columns": ["per cent of the modes", "their mean diffusivity in mm²/s", "per cent of the conductivity at 300 K", "their mean participation ratio at Γ", "per cent of the infrared intensity at Γ, by the Born charges of cells 1, 2, 3, 4 and 5"], "by_wavenumber_per_cm": {"0 to 50": [12.8, 0.339, 39.4, 0.31, 1.0], "50 to 100": [25.0, 0.177, 39.8, 0.39, 4.8], "100 to 150": [15.6, 0.089, 12.3, 0.31, 7.6], "150 to 200": [11.6, 0.037, 3.7, 0.17, 10.3], "200 to 250": [8.9, 0.024, 1.8, 0.12, 11.3], "250 to 300": [3.8, 0.009, 0.3, 0.09, 5.1], "300 to 350": [5.2, 0.018, 0.7, 0.05, 16.9], "350 to 400": [7.9, 0.026, 1.4, 0.07, 25.3], "400 to 450": [6.0, 0.016, 0.6, 0.06, 14.2], "450 to 500": [2.8, 0.005, 0.1, 0.04, 3.1], "500 to 550": [0.5, 0.001, 0.0, 0.03, 0.4]}}, "dielectric_response": {"method": "Perturbation theory in r²SCAN+rVV10 by our DFT code, on one shifted k-point, with the ions' part from the harmonic modes at Γ. One soft mode can dominate that part in a cell, so these are medians over cells 1, 2, 3, 4 and 5.", "known_error": "These weren't checked against measurements, and defect levels in a quenched cell's gap can inflate them. In 99 chalcogenide cells the electronic constant was a median 6% above that of a method in VASP, and the static one 9%. In cells 1, 2, 3, 4 and 5, the program warned that the k-points may be too few for this response.", "electronic_dielectric_constant": 9.84, "static_dielectric_constant": 13.8, "mean_born_charges_e": {"Ge": 1.32, "Se": -1.65, "Si": 1.54, "Te": -1.25}}, "run_times": ["r²SCAN+rVV10 relaxation, perturbation theory with a field and Allen–Feldman sums in our DFT code, 5 runs (100 atoms): 791 to 1,086 s each on 16 vCPUs (AMD EPYC).", "r²SCAN+rVV10 relaxation, perturbation theory and Allen–Feldman sums in our DFT code (100 atoms): 774 s on 16 vCPUs (AMD EPYC)."]}